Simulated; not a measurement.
{"formula": "CaAg2Zn", "space_group": "Cmcm", "property": "optical response and colour of a metal", "method": {"name": "r²SCAN", "program": "dft", "known_error": "In our tests on 21 metals, its reflectance near 633 nm missed the measured one by 4 percentage points in the median, but by 19 to 28 in copper, TiN and AuAl₂, and in an earlier test by 38 in VN."}, "notes": ["The spectrum is that of independent particles, without local fields or spin–orbit coupling. The free electrons' damping isn't calculated, but taken as 0.1 eV. The transitions between bands are smeared by 0.1 eV, and their lifetimes, which would smooth peaks and dips, are left out.", "A reflectance is a flat surface's at normal incidence, and the colour is that of its mirror reflection in daylight. They and ε are means over polarisations. The film is free-standing and has that mean ε, and the sunlight is AM1.5G. The sphere is far smaller than the wavelength, and a value for a range is a mean over photon energy.", "r²SCAN puts the filled d bands of Ag too high, so any transitions from them begin too low, in a true metal by some tenths of an eV.", "The lowest plasmon is taken as the first energy at which ε₁ rises through zero with an ε₂ under 2, or under 5 if that zero is sharp. The strongest peak of energy loss can lie far higher. Over 8 eV ε₁ often grazes zero, so the plasmon can be many eV wide, and another zero could have counted. Its energy hasn't been tested against measurement."], "caution": "The crystal's structure or ground state is in some doubt; see the notes after the results.", "structure": {"cell": {"a": 3.922, "b": 19.609, "c": 4.465}, "sites": [["Ca", "4c", 0, 0.1018, 0.25], ["Ag", "4c", 0, 0.461, 0.25], ["Ag", "4c", 0, 0.742, 0.25], ["Zn", "4c", 0, 0.3308, 0.25]], "relaxed_in": "r²SCAN", "starting_structure": "a calculated one from the Alexandria database"}, "values": {"unscreened_plasma_energy_of_free_electrons_eV": 5.13, "least_unscreened_plasma_energy_over_polarisations_eV": 4.84, "polarisation_of_plasmon_and_onset": "along c", "lowest_plasmon_eV": 8.22, "interband_onset_eV": null, "reflectance_percent": {"450 nm": 75, "550 nm": 77, "633 nm": 80, "650 nm": 79}, "permittivity_at_633_nm": {"ε1": -17, "ε2": 9.7}, "interband_ε2": {"0.5 eV": 144, "0.75 eV": 53, "1 eV": 26, "1.25 eV": 21, "1.5 eV": 18, "2 eV": 8.6, "3 eV": 2.9, "5 eV": 4.3}, "plasmonic_quality_−ε1/ε2_at_633_nm": 1.8, "colour_CIELAB": {"L*": 90, "a*": 1, "b*": 2, "C*": 2}, "sunlight_absorbed_by_an_opaque_piece_percent": 21, "daylight_through_a_10_nm_film_percent": 40, "width_of_hyperbolic_range_eV": 0.0, "absorption_of_a_small_sphere_in_water_um2_per_um3": {"400 to 700 nm": 26, "700 to 1350 nm": 3.5}, "mean_interband_ε2_from_800_to_2500_nm": 43}, "ground_state": {"method": "r²SCAN", "program": "dft", "energy_above_hull_meV_per_atom": 43, "magnetic_order": "none"}, "notes_on_the_results": {"notes": ["The free electrons' plasma energy is 5.13 eV (5.0 along a, 4.8 along b and 5.6 along c). The plasmon is given for light polarised along c, where the crystal conducts best. That polarisation's ε₁ first rises through zero at 4.04 eV, but with an ε₂ of 2.5 that is too damped to count as a plasmon. With such a loss a zero counts only if its width is under a fifth of its energy, and this one's width is 1.58 eV. The lowest zero that is sharp, or has little loss, is the plasmon at 8.22 eV. By axis, the lowest plasmons are: none under 8 eV (a zero at 4.63 eV is too damped) along a, 4.07 eV along b and none under 8 eV (a zero at 4.04 eV is too damped) along c.", "Up to 8 eV, the mean ε₂ of the transitions between bands has a local peak of 4.4 at 5.2 eV. For light polarised along c, the ε₂ of the transitions between bands is already over 1 at 0.3 eV, the lowest energy that is looked at, so no onset is given. A clear window, in which it stays under 1 just above the plasmon, is looked for only where the plasmon lies under 5 eV.", "At 633 nm, by axis, ε is −13 + 11i along a, −20 + 7.7i along b and −17 + 10i along c. Depending on the polarisation, it reflects 74% along a, 86% along b and 80% along c, a contrast of 12 points.", "Between 0.5 and 5 eV, a small sphere of it in water absorbs with its most prominent peak at 3.43 eV, where its cross-section for each volume is 184 μm² per μm³ and ε is −3.2 + 1.3i for the polarisation that absorbs most. The sphere's plasmon needs ε₁ near −3.5 and a small ε₂.", "From 4.78 eV to 5.54 eV, ε₁ is negative for one polarisation and positive for another, and that is the widest of several such stretches. But to count as hyperbolic it has to be larger in size than ε₂ in both, and no such range is 0.05 eV wide. Within that stretch it comes nearest at 5.09 eV, where ε is 0.57 + 3.6i along a, 0.56 + 5.5i along b and −0.67 + 4.2i along c.", "The remaining notes are on the crystal's structure and ground state.", "Another structure of this formula, one built by analogy with a form of CaAg₂Al, in space group Pnma, lies 42 meV per atom below the crystal."]}, "run_times": {"this_property": ["r²SCAN single point with independent-particle optics (8 atoms, 384 k-points, 192-point k-mesh for the optics, 122 bands, k·p interpolation between the k-points): 1.8 min on 4 vCPUs (Intel Xeon)."]}}